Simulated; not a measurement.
{"material": "amorphous Si₄₉C₄₀N₁₁ at 2.613 g/cm³", "nominal_atomic_percent": {"C": 40.0, "N": 11.0, "Si": 49.0}, "how_its_cells_were_made": "Learned potentials (NEPs) cooled 6 melts of about 100 atoms (starting temperature 3500 to 4500 K) at 8.9 to 120 K/ps, at the stated density. Of several coolings of each, the amorphous one of lowest energy was annealed by the learned potential PET-MAD. The amorphous ones were 6 from the NEP fitted to PBEsol. VASP, in r²SCAN+rVV10 without spin, then relaxed each glass's atoms at 0 K. Springs hindered gas molecules from forming while it was hot. The density is an input. So fast a quench leaves far more dangling bonds than a real film has, and the composition may really crystallise or unmix.", "cell": "Number 4 of 6. One cell's values scatter about the glass's.", "atoms_in_the_cell": {"C": 41, "N": 12, "Si": 50}, "structure": {"method": "A learned potential's quench, last relaxed in r²SCAN+rVV10 by our DFT code.", "cubic_cell_side_angstrom": 10.948, "positions_angstrom": {"C": [[3.85, 4.94, 3.5], [0.69, 7.2, 7.65], [6.95, 6.52, 7.23], [1.71, 0.46, 4.39], [7.97, 10.66, 5.29], [10.89, 9.83, 6.13], [6.66, 2.58, 8.75], [9.4, 1.27, 8.02], [10.59, 1.89, 5.47], [0.86, 6.29, 2.7], [3.48, 6.08, 0.72], [1.35, 10.62, 8.65], [9.8, 6.77, 5.43], [4.14, 0.72, 9.1], [4.79, 9.15, 0.09], [1.74, 7.95, 10.68], [7.11, 4.06, 9.02], [2.22, 2.78, 7.43], [10.35, 4.3, 7.64], [2.52, 3.24, 1.11], [4.23, 6.01, 8.22], [5.75, 9.21, 7.77], [0.93, 2.11, 9.8], [8.65, 6.62, 2.24], [7.63, 7.96, 10.23], [10.88, 1.53, 1.87], [10.34, 10.26, 10.64], [10.1, 9.28, 3.14], [2.12, 8.68, 4.53], [7.23, 9.38, 1.96], [7.25, 8.12, 4.93], [8.81, 8.7, 7.86], [4.5, 7.0, 5.52], [2.27, 0.06, 0.57], [1.78, 3.17, 4.01], [7.48, 10.73, 10.02], [6.97, 5.05, 4.42], [6.27, 4.46, 1.51], [5.19, 4.01, 6.65], [5.0, 9.97, 3.93], [5.49, 1.24, 0.7]], "N": [[8.57, 3.45, 2.9], [8.38, 2.58, 0.02], [3.24, 10.3, 6.49], [7.88, 2.8, 6.04], [3.49, 6.92, 8.98], [6.35, 1.98, 3.77], [4.07, 3.59, 9.6], [1.7, 4.98, 9.52], [1.68, 5.75, 5.47], [5.57, 0.95, 6.37], [5.18, 7.44, 2.68], [8.49, 0.66, 1.82]], "Si": [[7.7, 5.05, 2.64], [1.56, 2.15, 5.69], [7.43, 9.23, 6.55], [3.29, 3.25, 2.79], [6.31, 2.49, 6.88], [10.03, 10.73, 1.62], [8.86, 9.48, 9.7], [9.65, 0.33, 6.17], [1.26, 9.82, 10.49], [5.13, 2.15, 9.81], [5.31, 7.42, 7.15], [2.62, 7.23, 5.36], [5.5, 2.48, 2.21], [8.21, 9.39, 3.78], [4.75, 5.8, 2.08], [10.28, 8.2, 6.83], [9.1, 2.27, 1.65], [3.62, 7.67, 10.61], [1.87, 5.09, 3.85], [1.65, 6.74, 9.11], [0.9, 3.62, 8.66], [6.23, 0.47, 4.77], [7.89, 7.82, 1.14], [0.18, 5.84, 6.46], [1.45, 1.77, 0.67], [1.61, 9.93, 7.02], [6.03, 5.12, 7.93], [3.18, 10.2, 4.64], [10.16, 7.18, 3.27], [6.26, 9.28, 9.71], [8.12, 7.1, 8.6], [7.56, 4.15, 10.84], [5.08, 5.12, 5.01], [8.02, 1.5, 9.41], [7.15, 0.1, 0.91], [1.77, 6.77, 1.25], [2.36, 1.3, 8.75], [0.59, 1.78, 3.6], [8.96, 4.94, 8.93], [10.8, 0.69, 9.19], [4.01, 10.95, 0.02], [4.66, 10.8, 7.44], [9.53, 2.77, 6.75], [2.97, 4.43, 10.73], [5.4, 9.04, 2.01], [7.54, 3.2, 4.34], [0.61, 9.75, 4.4], [7.87, 6.44, 5.47], [5.47, 8.09, 4.33], [3.69, 4.06, 7.84]]}}, "density": {"method": "It's an input.", "g_per_cm3": 2.61}, "pressure": {"method": "The static pressure at that density, in r²SCAN+rVV10 by our DFT code.", "known_error": "It was within 1.5 GPa of VASP's in 19 films. It depends on the quench, and isn't a prediction of a deposited film's stress.", "caution": "Some of these results are doubtful; see the notes after them.", "gpa": -14.3, "notes_on_the_results": {"caution": ["At this density the quenched network is strongly stretched, so the values below aren't those of a film that is free of stress."]}}, "thermal_conductivity": {"method": "Calculated by the harmonic theory of Allen and Feldman, in r²SCAN+rVV10 without spin, by our plane-wave PAW DFT code. That relaxed the cell's atoms again at its volume, to 0.003 eV/Å, and found its force constants by perturbation theory, at 500 eV and the k-point (¼, ¼, ¼). They were interpolated to 4×4×4 wavevectors. The long-ranged forces of the Born charges are left out in this cell, where the filled and empty levels at that k-point, which may be a defect's, lie within 0.5 eV, and the levels there are smeared by 0.05 eV. A mode's diffusivity sums its couplings to the others by the heat flux, and we gave that sum's delta function a Gaussian's standard deviation of 1.6 meV, which is four spacings of the lower half of the modes. The modes have Bose–Einstein statistics, and the structure is frozen at every temperature. Anharmonicity, the long free paths of sound waves, any electrons' heat and a film's interfaces are left out.", "known_error": "It failed its check, and can read far too low. For 17 films of silicon nitride, silicon and carbon at room temperature, it gave a median 0.7 of the measured value, and 0.4 to 1.0 for eight in ten. It told them apart no better than one constant does. Hydrogenated silicon came out at a third of the measured value, and a bulk diamond-like carbon at under a tenth. Three carbon films read 0.8 to 1.5 at room temperature, and 0.4 to 0.9 at 100 K.", "cautions": ["Some of these results are doubtful; see the notes after them."], "at_300_k_w_per_m_k": 1.23, "along_x_y_and_z_at_300_k_w_per_m_k": [1.25, 1.23, 1.2], "by_temperature_w_per_m_k": {"100 K": 0.507, "150 K": 0.794, "200 K": 0.996, "250 K": 1.13, "300 K": 1.23, "400 K": 1.35, "500 K": 1.41, "600 K": 1.45}, "notes_on_the_results": {"cautions": ["In this cell, halving or doubling the Gaussian changes the value at 300 K by 11%.", "In this cell, halving or doubling the Gaussian changes the value at 100 K by 24%."]}}, "run_times": ["r²SCAN+rVV10 relaxation, perturbation theory and Allen–Feldman sums in our DFT code (103 atoms): 506 s on 16 vCPUs (AMD EPYC)."]}